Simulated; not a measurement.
{"formula": "BaAgP3O9", "space_group": "P2_12_12_1", "property": "refractive index and optical absorption", "method": {"name": "r²SCAN by independent particles, moved to HSE06's gap, without excitons, local fields, phonons or spin–orbit coupling", "program": "dft", "known_error": "In our tests on 54 crystals with direct gaps over 1.2 eV, it missed the refractive index measured below the gap by 3% on average, while Abbe numbers were about a quarter too high, and absorption near the edge was often only half the measured."}, "notes": ["The remaining notes are on the crystal's structure and ground state.", "r²SCAN puts Cu's and Ag's filled d levels too high, so such a compound's gap is typically 0.8 to 1.5 eV too narrow, and can close."], "values": {"refractive_index_at_long_wavelengths": 1.63, "electronic_permittivity": 2.64, "refractive_index_at_589_nm": 1.64, "refractive_index_at_589_nm_by_polarisation": {"along a": 1.65, "along b": 1.63, "along c": 1.64}, "birefringence_at_long_wavelengths": 0.019, "birefringence_at_589_nm": 0.02, "abbe_number": 73, "onset_of_direct_absorption_at_1_per_μm_eV": 6.4, "onset_above_band_gap_eV": 1.28, "onset_of_direct_absorption_at_10_per_μm_eV": 8.01, "direct_absorption_at_589_nm_per_μm": 0, "efficiency_of_an_ideal_solar_cell_0.5_μm_thick_by_direct_absorption_percent": 0.0}, "structure": {"cell": {"a": 5.91, "b": 11.113, "c": 12.358}, "sites": [["Ag", "4a", 0.1029, 0.0166, 0.3665], ["Ba", "4a", 0.0958, 0.3904, 0.4187], ["P", "4a", 0.0896, 0.2956, 0.6854], ["P", "4a", 0.1055, 0.6537, 0.6432], ["P", "4a", 0.1113, 0.9138, 0.6317], ["O", "4a", -0.0075, 0.0627, 0.9308], ["O", "4a", 0.0139, 1.001, 0.5526], ["O", "4a", 0.0837, 0.1797, 0.763], ["O", "4a", 0.0766, 0.4021, 0.7732], ["O", "4a", 0.1062, 0.7815, 0.5806], ["O", "4a", 0.1154, 0.7979, 0.886], ["O", "4a", 0.1633, 0.0587, 0.1796], ["O", "4a", 0.1733, 0.3673, 0.1978], ["O", "4a", 0.1886, 0.6994, 0.1287]], "relaxed_in": "r²SCAN", "starting_structure": "a measured one from the Crystallography Open Database"}, "ground_state": {"method": "r²SCAN", "program": "dft", "energy_above_hull_meV_per_atom": 0, "magnetic_order": "none"}, "notes_on_the_results": {"notes": ["Every transition is moved up by 1.40 eV, which makes the least direct gap 5.16 eV, as in HSE06. The band gap in HSE06 is 5.13 eV, and without phonons nothing is absorbed between the two.", "The transition across r²SCAN's least direct gap, at Γ, is forbidden or nearly so: its Kane energy 2|p|²/m is under 0.01 eV. The first transition at that point whose mean Kane energy is 1 eV or more lies 2.67 eV higher.", "Direct absorption that is under 1 per μm, but can still matter in a thick piece, begins at the least direct gap of 5.16 eV.", "Some polarisation reaches 1 per μm at 6.15 eV, and at 7.28 eV all of them do, a spread of 1.13 eV. By axis, it is first reached at 6.15 eV along a, 7.15 eV along b and 7.28 eV along c. In between, the strongest absorption falls back to 1.2 per μm, at 6.90 eV.", "The onsets share the error of HSE06's gap. In our tests on crystals other than halides to which it gave 4 to 6 eV, HSE06 missed 14 measured band gaps by 0.4 eV on average, nearly always too narrow, and 28 edges of absorption by as much, either way."]}, "run_times": {"this_property": ["HSE06 single point with band energies (56 atoms, 8 k-points, bands at 5 k-points): 2.1 min on 32 vCPUs (AMD EPYC).", "r²SCAN single point with independent-particle optics, 2 runs (56 atoms, 24 k-points): 53 s (1 k-point for the optics, 117 empty bands) and 22 min (191 empty bands) on 16 vCPUs (AMD EPYC).", "Together these used 7.2 vCPU-hours."]}}